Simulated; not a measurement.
{"formula": "SrP2O6", "space_group": "P2_1/c", "property": "relaxed structure and formation energy", "method": {"name": "r²SCAN", "program": "dft", "known_error": "On oxides and halides in our tests, it missed measured formation enthalpies by 0.07 eV per atom and volumes by 1% on average. Its competing phases and elements may have used one too. Put on one zero, their energies agreed within 0.13 meV per atom in nine of ten, but about one magnetic run in fifty ended in another state."}, "notes": ["A learned potential took the relaxation's first steps, and DFT finished it. No distortion of lower symmetry was looked for, except any that an order of spins or orbitals brings, so the crystal may be unstable against one.", "The hull is built from a list of measured and predicted phases of these elements, in the same method. Most of those were relaxed by a learned potential and then loosely by DFT, which in a few left the potential's cell as it was.", "A label such as P1 counts that element's sites, in the structure's order.", "The formation energy is relative to fcc Sr (ferromagnetic in r²SCAN, unlike the real metal; the moments lower that metal by about 8 meV per Sr atom), black P (measured enthalpies usually start from red P or else from white P, which lies higher) and O₂ molecules.", "The relaxed crystal is itself among the listed phases, one from the Materials Project.", "The gap in r²SCAN is typically 20 to 30% too narrow, by our tests."], "structure": {"cell": {"a": 4.505, "b": 10.923, "c": 10.41, "beta": 91.67}, "sites": [["Sr", "4e", 0.0294, 0.1926, 0.0138], ["P", "4e", 0.0698, 0.5125, 0.7834], ["P", "4e", 0.4358, 0.6519, 0.2071], ["O", "4e", 0.0175, 0.121, 0.6431], ["O", "4e", 0.0411, 0.5141, 0.6398], ["O", "4e", 0.1012, 0.6109, 0.1693], ["O", "4e", 0.395, 0.0279, 0.3306], ["O", "4e", 0.4695, 0.6732, 0.348], ["O", "4e", 0.4985, 0.2485, 0.8858]], "relaxed_in": "r²SCAN", "before_relaxation": {"source": "a calculated one from the Materials Project", "space_group": "P2_1/c", "cell": {"a": 4.495, "b": 10.931, "c": 10.389, "beta": 91.61}, "sites": [["Sr", "4e", 0.0307, 0.1919, 0.0142], ["P", "4e", 0.0698, 0.5133, 0.7837], ["P", "4e", 0.4357, 0.6509, 0.2064], ["O", "4e", 0.0181, 0.1216, 0.6432], ["O", "4e", 0.0415, 0.5147, 0.6401], ["O", "4e", 0.1019, 0.6095, 0.1691], ["O", "4e", 0.3942, 0.0274, 0.3308], ["O", "4e", 0.4694, 0.6724, 0.3473], ["O", "4e", 0.4984, 0.2499, 0.8864]]}}, "values": {"formation_energy_eV_per_atom": -2.728, "energy_above_hull_meV_per_atom": 7, "cohesive_energy_eV_per_atom": 5.57, "band_gap_eV": 6.32, "gap_is_direct": true, "least_direct_gap_eV": 6.32, "density_g_per_cm3": 3.19, "volume_Å3_per_atom": 14.22, "magnetic_order": "none", "dimensions_of_bonding": 3, "is_polar": false, "nearest_neighbours_Å": {"P–O": 1.47, "Sr–O": 2.44}, "neighbours": {"Sr": "8 O at 2.44 to 2.92 Å [distorted SrO₈ cube; 1 more O at 3.48 Å]", "P1 and P2": "4 O at 1.47 to 1.63 Å", "O1": "1 P at 1.47 Å and 1 Sr at 2.44 Å", "O2, O5 and O6": "1 P at 1.49 to 1.50 Å and 2 Sr at 2.54 to 2.77 Å", "O3": "2 P at 1.61 and 1.63 Å (127° apart) and 1 Sr at 2.92 Å", "O4": "2 P at 1.59 and 1.61 Å (127° apart)"}, "lowest_mixture_of_other_formulas": [{"formula": "Sr2P6O17", "space_group": "P2_1", "share_of_atoms": 0.556, "formation_energy_eV_per_atom": -2.573, "structure_is_from": "the Materials Project"}, {"formula": "Sr3P4O13", "space_group": "P-1", "share_of_atoms": 0.444, "formation_energy_eV_per_atom": -2.894, "structure_is_from": "the Materials Project"}], "energy_above_that_mixture_meV_per_atom": -12}, "measured": ["Measured on Sr(PO3)2 (amorphous): density 3.15 g/cm³ (melt-quenched glass).", "Measured on Sr(PO3)2 (amorphous): density 3.2 g/cm³.", "Measured on Sr(PO3)2 (amorphous): density 3.2 g/cm³ (metaphosphate glass).", "Measured on Sr(PO3)2 (phase not stated): formation enthalpy -587.5 kcal/mol (derived from vapour pressure data, Knudsen effusion).", "Measured on Sr(PO3)2 (phase not stated): formation enthalpy -587.5 kcal/mol, or -2.831 eV/atom (derived from vapour pressure data, Knudsen effusion).", "Measured on Sr(PO3)2 (amorphous): optical gap 6.8 eV (metaphosphate glass, thin sample, edge at 180 nm, VUV transmission edge).", "Measured on Sr(PO3)2 (amorphous): optical gap 6.8 eV (VUV transmission edge)."], "notes_on_the_results": {"notes": ["Through its 8 O, Sr shares edges with 3 Sr and 1 P, and corners with 7 P. Through its 4 O, P1 shares corners with 4 Sr and 2 P (P–O–P 127°). Through its 4 O, P2 shares an edge with 1 Sr, and corners with 3 Sr and 2 P (P–O–P 127°).", "The crystal lies 7 meV per atom above another structure of this formula, a measured one (COD 8104077) in space group P2_1/c too but with its atoms arranged differently. That structure has a formation energy of −2.736 eV per atom and 13.9 Å³ per atom, and is listed with 72 atoms in its primitive cell. On its own mesh of k-points, that structure's gap is 6.3 eV in r²SCAN.", "No moments survive from a start with parallel spins.", "The band gap is direct, at Γ."]}, "run_times": {"relaxation_and_ground_state": ["The learned potential PET-MAD, first guess at the structure, which DFT may not use (36 atoms): 16 s on 4 vCPUs (AMD EPYC).", "r²SCAN single point, 2 runs (36 atoms): 15 s (20 k-points, spin-polarised) and 17 s (84 k-points) on 16 vCPUs.", "r²SCAN relaxation (36 atoms, 20 k-points, 7 steps): 14 s on 16 vCPUs (AMD EPYC).", "r²SCAN single point with band energies, 2 runs (36 atoms, 20 k-points): 8 s (bands at 5 k-points) and 20 s (bands at 74 k-points) on 16 vCPUs (AMD EPYC).", "Together these used 21 vCPU-minutes."]}}